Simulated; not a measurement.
{"property": "energy of a planar fault", "host": "ZnO", "host_structure": "wurtzite", "fault": "prismatic stacking fault on (1 1 -2 0), with a shift of 1/2[1 -1 0 1]", "series": ["The prismatic stacking fault on (1 1 -2 0), with a shift of 1/2[1 -1 0 1] in wurtzite crystals", "Planar faults in wurtzite ZnO"], "definition": "The energy is the excess over the perfect crystal, for each unit of the fault's area.", "method": "r²SCAN, with plane waves and PAW, in a periodic cell of 76 atoms with no vacuum, and one fault in its 31 Å. The learned potential PET-MAD relaxed 4 shaken starts, and 4 in cells doubled in the plane. r²SCAN relaxed the ideal structure, the potential's lowest and a shake of the best, with the atoms and the cell's third vector free. No atom was added or removed. The plane waves faded out smoothly about a cutoff of 540 eV, with Gaussian smearing of 0.01 eV, and energies are taken to zero width. It was relaxed on 5×5×1 (generalised) k-points, and its energy is on 9×8×1 (generalised). The DFT code's search for lower electronic states ran on each final structure, and included magnetic ones. HSE06, PBEsol and LDA repeated it as single points on r²SCAN's structures, at 510, 510 and 510 eV. The structures were scaled by 0.999 for PBEsol and 0.986 for LDA, which brings the pure host to that functional's own volume. HSE06 took the coarser mesh, and its energies add r²SCAN's change from that to the finer one. TASK gave band edges alone. There is no spin–orbit coupling, and no vibration or temperature. Neighbours are listed out to 2.40 Å, or to 1.22 times the nearest one's distance if that is more.", "known_errors": "Boundaries of this sort haven't been checked against measurements. Cells half as long again moved 14 faults' energies by 1.2 mJ/m² (0.5%) on average, and at most by 9 (2.5%). A search with about three times the starts changed none of 19 boundaries drawn at random.", "fault_energy_mJ_per_m2": {"r2SCAN": 522, "HSE06": 496, "PBEsol": 487, "LDA": 548}, "agreement": "The methods agree on the sign. They span 61, or 12% of their mean size.", "band_edges": {"about": "These are one-electron levels of the repeated cell, with no exciton. Each shift is from the perfect crystal's edge, aligned by the atoms' potentials midway between faults, and a narrowing over the gap means that the bands overlap. r²SCAN looked for the edges at the crystal's valleys and along lines of the plane's zone, and the other functionals took its best k-points, which are in the cell's first two reciprocal vectors. A share is a level's within 4 Å of a fault's middle, where 21% of the atoms lie. A level that the fault binds weakly or repels depends on the faults' spacing. A shift away from the gap comes from the repetition, and a lone fault has none. Against 12 measured falls of an exciton's energy at stacking faults, HSE06's narrowing had a median error of 23% (0.03 eV). It was within 15% for six of seven faults in 4H-SiC and 78% too large for the (4,1) fault, and 31 to 52% too small in GaN, ZnO and GaAs. Other boundaries' levels weren't checked. Cells half as long again moved five narrowings by 0.02 eV (14%) on average, and more than doubled 3C-SiC's, which is polar.", "HSE06": {"perfect_gap_eV": 2.544, "narrowing_eV": 0.007, "last_filled_level": {"shift_eV": 0.021, "share_near_a_fault": 0.41, "k_in_the_plane": [0.0, 0.0]}, "first_empty_level": {"shift_eV": 0.014, "share_near_a_fault": 0.19, "k_in_the_plane": [0.0, 0.0]}}, "r2SCAN": {"perfect_gap_eV": 1.259, "narrowing_eV": 0.001, "last_filled_level": {"shift_eV": 0.016, "share_near_a_fault": 0.37, "k_in_the_plane": [0.0, 0.0]}, "first_empty_level": {"shift_eV": 0.015, "share_near_a_fault": 0.19, "k_in_the_plane": [0.0, 0.0]}}, "TASK": {"perfect_gap_eV": 2.234, "narrowing_eV": -0.005, "last_filled_level": {"shift_eV": 0.016, "share_near_a_fault": 0.36, "k_in_the_plane": [0.0, 0.0]}, "first_empty_level": {"shift_eV": 0.021, "share_near_a_fault": 0.18, "k_in_the_plane": [0.0, 0.0]}}, "agreement_on_the_narrowing": "Every method is within 0.01 of zero."}, "at_the_fault_r2SCAN": {"energy_for_each_cell_of_the_plane_meV": 951.2, "area_of_that_cell_ang2": 29.21, "on_the_coarser_mesh_mJ_per_m2": 522, "expansion_along_the_normal_ang": 0.215, "nearest_inequivalent_atoms": [{"element": "O", "height_ang": -2.54, "neighbours_ang": "1 Zn at 1.932, 2 Zn at 1.973, 1 Zn at 1.976", "bader_charge_e": -1.29}, {"element": "O", "height_ang": -0.93, "neighbours_ang": "1 Zn at 1.936, 1 Zn at 1.970, 1 Zn at 1.975, 1 Zn at 2.062", "bader_charge_e": -1.29}, {"element": "Zn", "height_ang": 0.93, "neighbours_ang": "1 O at 1.932, 1 O at 1.970, 1 O at 1.975, 1 O at 2.062", "bader_charge_e": 1.28}, {"element": "Zn", "height_ang": 2.52, "neighbours_ang": "1 O at 1.936, 1 O at 1.971, 2 O at 1.976", "bader_charge_e": 1.3}, {"element": "Zn", "height_ang": 4.15, "neighbours_ang": "2 O at 1.970, 2 O at 1.975", "bader_charge_e": 1.29}, {"element": "O", "height_ang": 4.15, "neighbours_ang": "2 Zn at 1.969, 2 Zn at 1.976", "bader_charge_e": -1.29}]}, "starts_on_the_coarser_mesh_r2SCAN": [{"start": "the ideal structure", "atoms": 76, "energy_mJ_per_m2": 522, "sideways_move_from_the_ideal_ang": 0.0, "ended": "as the one given"}, {"start": "the potential's lowest", "atoms": 76, "energy_mJ_per_m2": 522, "sideways_move_from_the_ideal_ang": 0.0}, {"start": "a shake of the best", "atoms": 76, "energy_mJ_per_m2": 522, "sideways_move_from_the_ideal_ang": 0.0}], "perfect_crystal_r2SCAN": {"space_group": "P6_3mc (186)", "unstrained_cell_to_which_the_indices_refer": {"a_ang": 3.236, "b_ang": 3.236, "c_ang": 5.212, "alpha": 90.0, "beta": 90.0, "gamma": 120.0}, "bulk_modulus_at_fixed_shape_and_sites_GPa": 150, "unstrained_gap_eV": 1.26, "atoms": [{"element": "Zn", "neighbours_ang": "3 O at 1.971, 1 O at 1.979", "bader_charge_e": 1.29}, {"element": "O", "neighbours_ang": "3 Zn at 1.971, 1 Zn at 1.979", "bader_charge_e": -1.29}]}, "structure_r2SCAN": {"space_group": "Aem2 (39)", "cell_ang": [[5.212, 0.0, 0.0], [0.0, 5.604, 0.0], [-2.606, 0.0, 30.954]], "atoms_ang": ["Zn 0.002 0.934 0.696", "Zn 2.608 4.670 0.696", "O 3.235 0.934 0.696", "O 0.629 4.670 0.696", "Zn 0.002 3.736 2.313", "Zn 2.608 1.868 2.313", "O 3.235 3.736 2.313", "O 0.629 1.868 2.313", "Zn 0.002 0.934 3.931", "Zn 2.608 4.670 3.931", "O 3.235 0.934 3.931", "O 0.629 4.670 3.931", "Zn 0.002 3.736 5.549", "Zn 2.608 1.869 5.549", "O 3.235 3.737 5.549", "O 0.629 1.868 5.549", "Zn 0.002 0.933 7.167", "Zn 2.608 4.672 7.167", "O 3.235 0.936 7.167", "O 0.630 4.669 7.167", "Zn 0.003 3.733 8.785", "Zn 2.609 1.871 8.785", "O 3.236 3.739 8.786", "O 0.630 1.865 8.786", "Zn 0.002 0.923 10.399", "Zn 2.608 4.681 10.399", "O 3.237 0.942 10.402", "O 0.631 4.662 10.402", "Zn 0.013 3.727 12.030", "Zn 2.618 1.878 12.030", "O 3.248 3.745 12.015", "O 0.642 1.859 12.015", "Zn 0.030 0.967 13.616", "Zn 2.636 4.637 13.616", "O 3.272 0.994 13.623", "O 0.666 4.610 13.623", "Zn 2.636 0.967 15.493", "Zn 0.030 4.637 15.493", "O 0.666 0.994 15.486", "O 3.272 4.610 15.486", "Zn 2.618 3.727 17.080", "Zn 0.013 1.878 17.080", "O 0.642 3.745 17.094", "O 3.248 1.859 17.094", "Zn 2.608 0.923 18.711", "Zn 0.002 4.681 18.711", "O 0.631 0.942 18.707", "O 3.237 4.662 18.707", "Zn 2.609 3.733 20.324", "Zn 0.003 1.871 20.324", "O 0.630 3.739 20.323", "O 3.236 1.865 20.323", "Zn 2.608 0.933 21.942", "Zn 0.002 4.672 21.942", "O 0.630 0.936 21.942", "O 3.235 4.669 21.942", "Zn 2.608 3.736 23.560", "Zn 0.002 1.869 23.560", "O 0.629 3.737 23.560", "O -1.977 1.868 23.560", "Zn 2.608 0.934 25.178", "Zn 0.002 4.670 25.178", "O 0.629 0.934 25.178", "O -1.977 4.670 25.178", "Zn 2.608 3.736 26.796", "Zn 0.002 1.868 26.796", "O 0.629 3.736 26.796", "O -1.977 1.868 26.796", "Zn 2.608 0.934 28.414", "Zn 0.002 4.670 28.414", "O 0.629 0.934 28.414", "O -1.977 4.670 28.414", "Zn 2.608 3.736 30.031", "Zn 0.002 1.868 30.031", "O 0.629 3.736 30.031", "O -1.977 1.868 30.031"]}, "run_times": ["r²SCAN relaxation of the perfect crystal, in the DFT code (4 atoms): 13 s on 8 vCPUs (AMD EPYC).", "a search of a boundary's structures on the learned potential PET-MAD (76 atoms): 41 s on 16 vCPUs (AMD EPYC).", "r²SCAN relaxation of a fault, with single points of it and of the perfect crystal, in the DFT code (76 atoms): 874 s on 16 vCPUs (AMD EPYC).", "HSE06 single points on r²SCAN's structures, in the DFT code (76 atoms): 2,582 s on 32 vCPUs (Intel Xeon).", "PBEsol search for the perfect crystal's volume, in the DFT code (4 atoms): 4 s on 8 vCPUs (AMD EPYC).", "PBEsol single points on r²SCAN's structures, in the DFT code, 2 runs (76 atoms): 190 to 223 s each on 16 vCPUs (AMD EPYC, Intel Xeon).", "LDA search for the perfect crystal's volume, in the DFT code (4 atoms): 6 s on 8 vCPUs (AMD EPYC).", "LDA single points on r²SCAN's structures, in the DFT code, 2 runs (76 atoms): 113 s each on 16 vCPUs (AMD EPYC).", "TASK single points on r²SCAN's structures, in the DFT code, 2 runs (76 atoms): 260 to 385 s each on 16 vCPUs (Intel Xeon, Intel Xeon Platinum 8488C)."]}